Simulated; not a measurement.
{"formula": "SrSn2Se3", "space_group": "Immm", "property": "band gap under pressure", "method": {"name": "r²SCAN+rVV10, from cells of slightly less and more volume with the shape and atoms relaxed, at 0 K", "program": "dft", "known_error": "In our tests of r²SCAN on nine mostly stiff crystals without moments, the gap's dE/d ln V was on average 1.0 eV from the measured one and its dE/dP 7 meV per GPa, though a soft crystal's error per GPa can be many times that."}, "notes": ["The slopes leave out spin–orbit coupling, which can change them."], "caution": "Some of these results are doubtful; see the notes after them.", "structure": {"cell": {"a": 4.309, "b": 6.078, "c": 12.957}, "sites": [["Sr", "2a", 0, 0, 0], ["Sn", "4i", 0, 0, 0.3343], ["Se", "2d", 0.5, 0, 0.5], ["Se", "4j", 0.5, 0, 0.1714]], "relaxed_in": "r²SCAN+rVV10", "starting_structure": "a calculated one from the Alexandria database"}, "values": {"gap_slope_with_pressure_meV_per_GPa": -59.4, "gap_slope_with_log_volume_eV": 3.1, "least_direct_gap_slope_with_log_volume_eV": 2.78, "hydrostatic_bulk_modulus_GPa": 52.1}, "ground_state": {"method": "r²SCAN+rVV10", "program": "dft", "energy_above_hull_meV_per_atom": 56, "band_gap_eV": 0.7, "band_gap_with_spin_orbit_eV": 0.67, "magnetic_order": "none"}, "notes_on_the_results": {"notes": ["With 2% less and more volume (steps of 0.02 in ln V), and the shape and atoms relaxed, the pressure changes by +1.09 and −1.00 GPa, which is a bulk modulus of 52.1 GPa. Each 1% of volume changes a by 0.34%, b by 0.33% and c by 0.32%.", "The r²SCAN+rVV10 gap changes by −62 meV when squeezed and by +61 meV when stretched, so dE/d ln V is 3.10 eV and dE/dP is −59.4 meV per GPa.", "The least direct gap changes by −56 meV when squeezed and by +55 meV when stretched, so its dE/d ln V is 2.78 eV and its dE/dP is −53.4 meV per GPa.", "Its elastic constants didn't settle whether the structure is mechanically stable, and these results are for it with its symmetry kept.", "The remaining notes are on the crystal's structure and ground state.", "At its size, the gap in r²SCAN+rVV10 is typically 20 to 40% too narrow, by our tests, and can be under half the real one."]}, "run_times": {"this_property": ["r²SCAN+rVV10 relaxation in a fixed cell, 6 runs (6 atoms, 240 k-points): from 6 s (1 step) to 8 s (3 steps) on 16 vCPUs (AMD EPYC), summing to 42 s.", "r²SCAN+rVV10 single point with band energies, 3 runs (6 atoms, bands at 50 k-points): from 10 s to 12 s (both of those: 135 k-points) on 4 vCPUs (AMD EPYC), summing to 32 s.", "Together these used 13 vCPU-minutes."]}}